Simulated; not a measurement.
{"formula": "Cu2O3", "space_group": "Ia-3", "property": "band gap", "method": {"name": "HSE06, without phonons or spin–orbit coupling", "program": "dft", "known_error": "In our tests on nine magnetic oxides of copper, HSE06's gap was always wider than the measured one, by 1.4 eV on average."}, "notes": ["HSE06 can hold up moments and open a false gap in a compound of more than divalent copper that is really a metal.", "The remaining notes are on the crystal's structure and ground state.", "Without a U, r²SCAN can turn an insulating oxide or halide with moments into a metal.", "r²SCAN can give a metal moments that are too large, or that the real one lacks, and can choose the wrong order."], "caution": "The crystal's structure or ground state is in some doubt; see the notes after the results.", "values": {"band_gap_eV": 0.95, "gap_type": "direct", "valence_top_at": "H", "conduction_bottom_at": "H", "least_direct_gap_eV": 0.95, "sizes_of_the_largest_moments_within_atomic_spheres_μB": {"Cu": 1.04, "O": 0.17}}, "structure": {"cell": {"a": 9.205}, "sites": [["Cu", "8a", 0, 0, 0], ["Cu", "24d", 0.2848, 0, 0.25], ["O", "48e", 0.0842, 0.127, 0.6487]], "relaxed_in": "r²SCAN", "starting_structure": "a calculated one from the Alexandria database"}, "ground_state": {"method": "r²SCAN", "program": "dft", "energy_above_hull_meV_per_atom": 92, "band_gap_eV": 0.0, "magnetic_order": "antiferromagnetic"}, "notes_on_the_results": {"notes": ["The structure was relaxed as a metal's, since r²SCAN leaves it no gap.", "The remaining notes are on the crystal's structure and ground state.", "Another structure of this formula, one from the Materials Project in space group Fdd2, lies 19 meV per atom below the crystal.", "In its magnetic order, a distortion shifts atoms by up to 0.01 Å, which is averaged out in the structure that is given."]}, "run_times": {"this_property": ["HSE06 single point with band energies, 3 runs (40 atoms, 32 k-points, spin-polarised): from 5.9 min (bands at 7 k-points) to 7.8 min (bands at 4 k-points) on 32 vCPUs (Intel Xeon), summing to 21 min.", "PBEsol+U single point, 6 runs (40 atoms, 2×2×2 k-mesh, spin-polarised): 37 to 57 s each on 4 vCPUs (Intel Xeon), summing to 4.9 min.", "PBEsol+U search for the lowest filling of the orbitals (40 atoms, 2×2×2 k-mesh, spin-polarised, light settings): 83 s on 16 vCPUs (AMD EPYC).", "Together these used 12 vCPU-hours."]}}